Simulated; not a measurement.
{"formula": "Sr3SbAs", "space_group": "P2_1/c", "property": "band gap", "method": {"name": "HSE06, without phonons or spin–orbit coupling, but for the values that name the coupling", "program": "dft", "known_error": "In our tests on 150 semiconductors to which it gave 1 to 4 eV, HSE06 missed the measured gap by 0.3 eV on average, and was up to about 1 eV too narrow in ionic ones."}, "notes": ["The change that spin–orbit coupling makes to the gap is from HSE06 made self-consistent with it."], "structure": {"cell": {"a": 9.286, "b": 8.591, "c": 8.911, "beta": 98.97}, "sites": [["Sr", "4e", 0.0545, 0.0062, 0.2206], ["Sr", "4e", 0.2677, 0.1136, 0.585], ["Sr", "4e", 0.3714, 0.7042, 0.483], ["Sb", "4e", 0.413, 0.0659, 0.2639], ["As", "4e", 0.0581, 0.7177, 0.0123]], "relaxed_in": "r²SCAN+rVV10", "starting_structure": "a calculated one from the Alexandria database"}, "values": {"band_gap_eV": 1.13, "gap_type": "direct", "valence_top_at": "Γ", "conduction_bottom_at": "Γ", "least_direct_gap_eV": 1.13, "band_gap_with_spin_orbit_eV": 1.1, "least_direct_gap_with_spin_orbit_eV": 1.1}, "ground_state": {"method": "r²SCAN+rVV10", "program": "dft", "energy_above_hull_meV_per_atom": 34, "band_gap_eV": 0.93, "band_gap_with_spin_orbit_eV": 0.91, "magnetic_order": "none"}, "notes_on_the_results": {"notes": ["The remaining notes are on the crystal's structure and ground state.", "Another structure of this formula, one built by analogy with a form of Ca₃SbAs, in space group Pmmn, lies 28 meV per atom below the crystal."]}, "run_times": {"this_property": ["HSE06 single point with band energies (20 atoms, 3×3×3 k-mesh, bands at 8 k-points): 73 s on 32 vCPUs (AMD EPYC).", "HSE06 single point (20 atoms, 6 k-points): 21 s on 16 vCPUs (AMD EPYC).", "HSE06+SOC single point (20 atoms, 6 k-points): 66 s on 32 vCPUs (AMD EPYC).", "Together these used 80 vCPU-minutes."]}}